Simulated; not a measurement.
{"film": "amorphous In–Ga–Zn oxide (In:Ga:Zn = 1:3:2)", "defect": "one added H", "method": "Plane-wave PAW DFT in VASP 6.6.1, with the potentials In_d, Ga_d_GW, Zn, O and H, at 450 eV, in a periodic amorphous cell of about 72 metal atoms, made self-consistent at the one k-point (¼, ¼, ¼). Each run begins with a rough one in PBEsol, which in a charged cell gives a BRMIX warning, as it starts from neutral atoms. Every run is a single point at a structure that r²SCAN relaxed in our DFT code, in a cell that a learned potential had quenched. A defect's structure is a minimum from a search about one site. It needn't be the lowest there, nor its charge the stable one. The cell has one defect for about 100 O, and a uniform background cancels any charge. Its O are matched to the perfect film's by the least movement, which also names any vacant site, and a distance from the defect is from the nearest of that site and its H. r²SCAN and LAK are meta-GGAs, and HSE06 is a screened hybrid. A shift is a core electron's binding energy, as XPS sees it, less its element's mean in the perfect cell. An initial-state shift has no hole, and is that of the depth of r²SCAN's 1s level, for the metals too. A shift with the hole comes from the cost in total energy of taking an electron from one atom's O 1s, In 3d, Ga 2p or Zn 2p shell and out of the cell, while the valence electrons relax, without spin, and the atoms and the other core electrons are held. That cost less the 1s level's depth is set against its mean over eight O, or two atoms of that metal, drawn at random from the perfect cell, and the difference is added to the initial-state shift. A defect's cell is aligned with the perfect one on the levels of the half of the atoms that lie furthest from the defect. The atoms described are any hydroxyl's O, the nearest metal to any H on metal and, where electrons are trapped, the nearby metal or pair of metals whose spheres gain most s electrons in r²SCAN. Beside an H, those must also match the metals that hold the electrons in our DFT code. If that leaves no O or no metal, the most changed one is added, which is that within 4 Å whose 1s level the defect moves most, up or down. In, Ga and Zn count as bonded to O within 2.65, 2.35 and 2.5 Å, and to H within 2.45, 2.2 and 2.25, and H to O within 1.3.", "film's_making": "The film is modelled by 8 cubic, periodic and stoichiometric cells of 168 atoms, with no surface and no hydrogen of their own. A learned potential cooled each from a melt, at 10 K/ps from 1,900 to 700 K, at no pressure. r²SCAN relaxed the cells to zero pressure, though a cube keeps a shear stress of about 1 GPa, and aged them: it put a vacancy (neutral, and +2) or a proton at each O, or a hydride beside each metal atom, relaxed, undid that and relaxed again, and kept any form that was over 0.04 eV lower with no O–O or metal–metal bond. A wider search can still find lower ones. A sputtered or ALD film isn't made so, and its structure may differ.", "known_errors": "An initial-state shift can have the wrong sign beside a defect: in our first 450 or so defects, r²SCAN's hole added 0.4 to 1.0 eV at a hydroxyl, and took 0.3 to 1.0 eV from a metal with trapped electrons, 0.2 ± 0.1 from a hydride's metal and 0.1 ± 0.2 from an O beside a vacancy. Beside a charged defect that was alone, with no free carriers, the shifts would be roughly 0.2 eV higher for each positive charge and lower for each negative one, which can be 100% of them, and that isn't added. The few drawn atoms leave the zero of the shifts with a hole unsure by about 0.04 eV, or 8% of a shift of 0.5 eV. In five defects' cells, a cutoff of 600 eV or four k-points moved r²SCAN's shifts by at most 0.01 eV, or 2% of their mean size. Between gases, such shifts were within about 5% of those of PySCF with all electrons, though each metal had only two or three gases. No larger cell was tried, and no second code has repeated a film.", "lab_check": "Against hydroxyls' measured O 1s shifts in eight crystalline hydroxides and oxyhydroxides, r²SCAN's were 14% (0.16 eV) off on average, mostly too small, which passes our bar of 25%. LAK's and HSE06's were 12% off. In amorphous InGaZnO₄, ZnGa₂O₄ and ZnAl₂O₄, seven separations of O 1s from a metal's line, less the same in that metal's own oxide, were 92% (0.23 eV) off in r²SCAN, which misses that bar, though the sources themselves scatter by 0.1 to 0.3 eV. The shifts of metal–metal bonds in GaSe and InSe had the right sign and were 33% too small, but are too few for a test. No shift at a vacancy or a hydride was checked.", "series": "XPS shifts: added H atoms in amorphous In–Ga–Zn oxide (In:Ga:Zn = 1:3:2)", "cell": {"name": "cell 4, site 130", "atoms_with_no_defect": "In12 Ga36 Zn24 O96", "side_Å": 12.92, "film's_density_g/cm³": 5.48}, "charge": "−1", "hydrogen_is": "a hydroxyl", "atoms_within_4_Å_of_the_defect_or_described_below,_by_their_numbers_in_this_cell,_xyz_in_Å": "H 168: 0.00 0.00 0.00; O 105: -0.96 -0.05 -0.13; Ga 41: -1.64 -1.04 1.40; Zn 68: -1.69 1.53 -1.12; O 148: 2.77 -0.07 0.50; O 124: -0.88 0.07 2.69; O 97: -0.57 -2.56 1.11; In 9: -1.18 -0.83 -2.69; O 141: 1.87 -2.36 -0.75; Ga 28: 1.15 -3.12 0.74; O 130: 0.82 0.21 -3.33; O 100: -0.44 2.71 -2.11; O 154: -2.64 2.33 0.47; Zn 66: -2.15 1.68 2.44; O 114: -2.29 -2.42 -1.52; Ga 26: 2.86 -0.74 2.17; Ga 22: 3.38 -1.21 -0.98; O 87: 1.93 -2.33 2.25; O 136: 2.20 2.76 -1.37; Zn 70: 1.41 1.96 -2.94; O 88: -3.34 0.09 1.83; In 7: 3.46 1.83 -0.02", "about_this_form": ["In r²SCAN this form's highest filled level lies over the conduction edge or within 0.3 eV of it, so in a larger cell the band may take its electrons.", "Its H is bonded as at charge +1, and metals nearby trap the two further electrons. Except in Ga-rich films with no In, such forms nearly always lie over their site's form at +1 in HSE06, even with the Fermi level at the conduction edge."], "atoms": [{"line": "O 1s of atom 105", "is": "a hydroxyl's O", "neighbours_(and_how_many_O_each_metal_has)": "Ga at 1.94 Å (5 O), Zn at 2.00 Å (4 O); H at 0.969 Å", "from_the_defect_Å": 0.97, "in_the_perfect_film": "Ga at 1.85 Å (5 O), Zn at 1.87 Å (4 O), In at 2.08 Å (6 O)", "moved_from_there_Å": 0.35, "initial-state_shift_in_r²SCAN_eV": 0.71, "of_which_the_change_from_the_perfect_film_eV": 1.21, "shift_with_the_hole_eV": {"r²SCAN": 1.13, "LAK": 1.19, "HSE06": 1.05}}, {"line": "In 3d of atom 9", "is": "a metal with a share of the trapped electrons", "neighbours": "O at 2.20, 2.27 and 2.35 Å; nearest metal Zn at 2.88 Å", "from_the_defect_Å": 3.05, "in_the_perfect_film": "O at 2.08, 2.16, 2.20, 2.20, 2.28 and 2.28 Å; nearest metal Ga at 2.99 Å", "moved_from_there_Å": 1.69, "s_electrons_gained_in_r²SCAN": 0.32, "initial-state_shift_in_r²SCAN_eV": -0.01, "of_which_the_change_from_the_perfect_film_eV": 0.14, "shift_with_the_hole_eV": {"r²SCAN": -0.9, "LAK": -0.87, "HSE06": -1.05}}], "other_atoms_within_4_Å": {"columns": "the atom (and its neighbours), its distance from the defect in Å, its initial-state shift in r²SCAN, and the change in that from the perfect film, in eV", "rows": ["Ga 41 (5 O) 2.39 -0.05 0.09", "Zn 68 (4 O) 2.55 0.28 0.46", "O 148 (InGa2) 2.81 0.18 0.13", "O 124 (Ga2Zn) 2.83 -0.36 -0.11", "O 97 (Ga2Zn, was InGa2Zn) 2.85 -0.60 -0.28", "O 141 (Ga2Zn, was InGa2Zn) 3.10 -0.42 -0.38", "Ga 28 (4 O, was 5 O) 3.41 -0.04 -0.19", "O 130 (In2GaZn, was InGaZn) 3.44 -0.37 0.12", "O 100 (InZn3) 3.47 -0.35 -0.09", "O 154 (InZn3) 3.56 -0.21 0.02", "Zn 66 (5 O) 3.66 -0.28 0.00", "O 114 (In2Ga) 3.66 -0.26 0.13", "Ga 26 (4 O) 3.67 0.20 0.00", "Ga 22 (5 O) 3.72 -0.07 -0.01", "O 87 (Ga3) 3.77 0.51 -0.15", "O 136 (In3Zn) 3.79 -0.49 0.15", "Zn 70 (4 O) 3.80 -0.19 0.19", "O 88 (Ga2Zn2) 3.81 -0.22 0.10", "In 7 (5 O) 3.91 -0.21 0.11"]}, "initial-state_shifts_in_r²SCAN_of_the_cell's_95_O_other_than_a_hydroxyl's": {"mean_change_from_the_perfect_film_of_the_11_within_4_Å_eV": -0.03, "greatest_eV": {"here": 1.06, "at_the_same_sites_in_the_perfect_film": 0.98}, "number_over_+0.8_eV": {"here": 2, "at_the_same_sites_in_the_perfect_film": 1}}, "rough_addition_to_the_shifts_beside_the_defect_if_it_were_alone,_with_no_background_or_free_carriers,_as_a_point_charge_in_the_film's_calculated_static_permittivity_eV": -0.23, "mean_seconds_for_one_hole_on_16_vCPUs,_with_the_last_two_starting_from_r²SCAN's_orbitals": {"the start in PBEsol": 260, "r²SCAN": 483, "LAK": 567, "HSE06": 2635}, "run_times": ["r²SCAN ground state, with core levels and field gradients, in VASP, 2 runs (168 to 169 atoms): 653 to 820 s each on 16 vCPUs (Intel Xeon).", "single points with a core hole in r²SCAN, then LAK, then HSE06, in VASP, 2 runs (169 atoms): 3,594 to 4,298 s each on 16 vCPUs (Intel Xeon).", "LAK ground state, with core levels and field gradients, in VASP (169 atoms): 897 s on 16 vCPUs (Intel Xeon).", "HSE06 ground state, with core levels and field gradients, in VASP (169 atoms): 2,474 s on 16 vCPUs (AMD EPYC)."]}